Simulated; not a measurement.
{"formula": "VCl2F2", "space_group": "P2/c", "property": "effective masses", "method": {"name": "r²SCAN+U+rVV10 without spin–orbit coupling or phonons, as the bare bands' conductivity masses, averaged over each edge's carriers at 300 K", "program": "The DFT code and BoltzTraP2 26.3.1"}, "notes": ["A carrier's mass is the harmonic mean over directions.", "The distance to the next band is the least at one k-point, among the states within 0.1 eV of the edge.", "A density-of-states mass is that of one band with both spins which would hold as many carriers.", "The moments are held in their order, which a real crystal may have lost at 300 K. Another order, even of nearly the same energy, can halve or double a heavy mass.", "These masses can depend strongly on the U, and with the same U two codes differed by a quarter in one of our tests. Real carriers in such a crystal may hop as small polarons, which are left out.", "Coordinates of k are in the reciprocal axes of the conventional cell.", "The remaining notes are on the crystal's structure and ground state.", "In our tests on five chlorides and bromides, the gap in r²SCAN with a U was up to 1.5 eV too narrow. We have tested no fluoride, whose gap may be several eV too narrow.", "r²SCAN+U+rVV10 can choose the wrong magnetic order, or give one to a crystal that really has none.", "A U can give moments to a compound with one d electron that really has none, as it does the metal SrVO₃, and VO₂, whose ions really pair."], "caution": "Some of these results are doubtful; see the notes after them.", "values": {"electron_mass_mₑ": 5.0, "electron_masses_by_direction_mₑ": {"at 3° from [101]": 2.4, "along b": 7.0, "at 2° from [10−1]": 24}, "electron_density_of_states_mass_mₑ": 6.2, "effective_density_of_conduction_states_at_300_K_per_cm3": 3.9e+20, "conduction_bottom_at": "near k = (0.55, 0.5, −0.41)", "distance_to_the_next_conduction_band_of_its_spin_eV": 0.0, "distance_to_the_conduction_bottom_of_the_other_spin_eV": 0.9, "hole_mass_mₑ": 3.8, "hole_masses_by_direction_mₑ": {"at 10° from a": 2.1, "at 10° from the normal to the ab plane": 3.9, "along b": 19}, "hole_density_of_states_mass_mₑ": 3.9, "effective_density_of_valence_states_at_300_K_per_cm3": 1.9e+20, "valence_top_at": "near k = (0.55, 0.5, −0.41)", "distance_to_the_next_valence_band_of_its_spin_eV": 0.0, "distance_to_the_valence_top_of_the_other_spin_eV": 1.08}, "structure": {"cell": {"a": 5.316, "b": 7.461, "c": 4.844, "beta": 99.19}, "sites": [["V", "2e", 0, 0.1352, 0.25], ["Cl", "4g", 0.2615, 0.3267, 0.4678], ["F", "4g", 0.1896, 0.0717, 0.9664]], "relaxed_in": "r²SCAN+U+rVV10 (U = 1 eV on V)", "starting_structure": "a calculated one, made by putting other elements into a structure from the Materials Project or the Crystallography Open Database and relaxing it with the learned potential PET-OMat"}, "ground_state": {"method": "r²SCAN+U+rVV10", "program": "dft", "energy_above_hull_meV_per_atom": 33, "magnetic_order": "ferromagnetic", "kind_of_order_is_decided_in_this_method": false}, "notes_on_the_results": {"notes": ["The gap of these bands, 0.72 eV, is well under HSE06's, 2.07, but HSE06 can overstate the gaps of such compounds, so either may be the nearer.", "The remaining notes are on the crystal's structure and ground state.", "The magnetic order is undecided, since the lowest states are too close to rank with confidence.", "The gap depends on the order: in r²SCAN+U+rVV10 and on the same k-points, another state, with opposed spins and no net moment, has a gap that is 0.07 eV wider."], "on_the_method": {"known_error": "We have no test on magnets or on bands as narrow as its electrons' and holes', whose masses depend strongly on the functional and the U, and whose real carriers often hop as small polarons."}}, "run_times": {"this_property": ["r²SCAN+U+rVV10 single point with band energies, 6 runs (10 atoms, 224 k-points, spin-polarised): from 7 s (bands at 2 k-points) to 30 s (bands at 320 k-points) on 16 vCPUs, summing to 2.2 min.", "BoltzTraP2, band interpolation and Boltzmann transport (10 atoms, 6 bands, 604 irreducible k-points): 7 s on 4 vCPUs (Intel Xeon).", "Together these used 36 vCPU-minutes."]}}